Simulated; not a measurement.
{"property": "formation energy and charge levels of a defect in a 2D semiconductor or insulator", "host": "monolayer MoS₂ (2H) under 4% biaxial tension", "formula": "MoS2", "defect": "O on a site of S", "symbol": "O_S", "series": ["Atoms on a site of S, in monolayer MoS₂ under 4% biaxial tension, with what is put in changing", "O_S in monolayer MoS₂, with the biaxial strain changing"], "method": "Plane-wave PAW DFT in our DFT code, on a free-standing monolayer that repeats only in its plane, with no symmetry and no vibrations. r²SCAN+rVV10 made 65 rough relaxations in a cell of 48 sites at one k-point, from different sites, remade bonds, random moves and net spins, and from the lowest neutral shapes among 120 relaxations in the learned potential PET-MAD and in another. r²SCAN+rVV10 relaxed the lowest few at each charge in the main cell of 108 sites at Γ, and HSE06, which has no dispersion here, relaxed the lowest few of those, and each charge's shape at the next. r²SCAN+rVV10 also tried HSE06's lowest. rev-vdW-DF2 relaxed only r²SCAN+rVV10's lowest, or failing that HSE06's. Each of these three functionals has its own lattice, which is strained and held. Forces were brought under 0.025 eV/Å. The charges from −2 to +2 were tried. The screened hybrid is a single point on HSE06's structure. It is r²SCAN with a share of exact exchange that follows the sheet's calculated screening, from 5% at short range to 100% at long range. Spin–orbit coupling is only in the values that name it, which are single points with any moment along the normal. Each listed charge's lowest state in the main cell was tested by our DFT code's search for lower electronic states. A charged cell is corrected to a lone defect by our own form of the dielectric-slab correction (after Komsa and others, Phys. Rev. X 4, 031044), with r²SCAN+rVV10's static polarisabilities and the far atoms' potentials.", "lab_check_and_known_error": "This kind missed its lab check for levels, sites and ionisation energies, and passed it for the type of doping. The levels were measured by tunnelling in Mo and W dichalcogenides on substrates, while these sheets are free, and are themselves uncertain by 0.1 to 0.35 eV. With spin–orbit shifts added, HSE06's one-electron levels missed 21 measured depths by 0.30 eV on average (14% of the gap, against a mark of 10%), mostly by being shallower, and ordered 87% of clearly different pairs rightly. Its charge transition levels missed 12 by 0.29 eV (15%), the screened hybrid's by 0.27 (14%), and both ordered only 55% rightly. HSE06 had the measured type of doping in 24 of 26 cases, and the site, shape or spin in 10 of 14, some of them measured on thicker crystals, and two hosts' ionisation energies missed by 3% on average. Before doubtful measurements were set aside those were 25 of 29, 10 of 15 and, for three hosts, 6%. No formation energy was checked against a measurement. In r²SCAN+rVV10, and mostly in Mo and W dichalcogenides, a cell about twice as large moved formation energies and levels by 0.02 eV on average (under 1% of the mean energy or gap), though a shallow carrier's can move by 0.2. In that functional VASP repeated 49 formation energies to 0.02 eV on average (0.7% of their mean size), and 99 levels to under 0.01 eV (0.3% of the gap). In 59 cases from across this kind, a search with three times the starts found an HSE06 state that was over 0.1 eV lower (4% of a typical gap) at 10 of 195 charges, by up to 0.85 eV, though at none in a Mo or W dichalcogenide.", "definitions": "A defect counts as named while its guests stay near their sites and no other atom leaves its own by most of a bond. Other defects of the same atoms, such as swaps, weren't searched in full. Charge transition levels are thermodynamic, between the lowest shapes and spins found at each charge, and include the weakly screened energy of charging a sheet in vacuum. Of the band gaps, only the screened hybrid's and G₀W₀'s have that energy too, so a level just beyond another method's edge (a negative depth) can be inside a free sheet's gap. The screened hybrid's depths can be a few tenths of an eV too large, as its gap is mostly wider than G₀W₀'s and lacks spin–orbit coupling. A substrate or a dielectric would narrow the gap, and make donors and acceptors shallower. A carrier spreads over the cell if its mean weight on the outer half of the atoms is over 60% of that on all. A charge that is only such a carrier isn't counted, and a method that doesn't hold a charge has no value for its levels. A defect that is positive at mid-gap acts as a donor, and one that is negative as an acceptor, while a neutral one may still be a deep trap. There two charges are given where a level lies within 0.1 eV, and a neutral defect's spread carrier counts as given up. The screening length is 2π times the in-plane polarisability. One-electron levels are Kohn–Sham eigenvalues above that method's valence band, aligned by the far atoms with no charge correction. They're among the ten bands on either side of the last filled one, less those that spread over the cell. Without spin or spin–orbit coupling each holds two electrons. HSE06's solid reservoirs have r²SCAN+rVV10's cells, which are scaled to its own minimum unless they hold layers, chains or molecules. In a limit that is rich in one of the host's elements, the monolayer sets the other's, and no further compound is considered. A method in which the monolayer is unstable against its elements has no such limits. Heights count from the bent sheet, and nearest atoms are in Å from the defect's middle, with z along the normal. Moments are Hirshfeld's. A small v is a vacancy.", "notes": ["At the charge +2, r²SCAN+rVV10 didn't hold a further hole at the defect.", "At the charge +1, HSE06 didn't hold a further hole at the defect.", "At the charge -1, r²SCAN+rVV10 didn't hold a further electron at the defect.", "At the charge -2, r²SCAN+rVV10 didn't hold a further electron at the defect."], "host_values": {"lattice_constants_Å": {"HSE06": [3.276], "r²SCAN+rVV10": [3.299], "rev-vdW-DF2": [3.297]}, "bonds_in_HSE06_Å": {"Mo–S": [2.42]}, "band_gap_eV": {"HSE06": 1.29, "screened hybrid": 1.76, "r²SCAN+rVV10": 0.88, "rev-vdW-DF2": 0.9, "r²SCAN+rVV10 with spin–orbit coupling": 0.88}, "valence_band_from_the_vacuum_eV": {"HSE06": -6.16, "screened hybrid": -6.36, "r²SCAN+rVV10": -5.9, "rev-vdW-DF2": -5.94, "r²SCAN+rVV10 with spin–orbit coupling": -5.9}, "static_screening_length_in_r²SCAN+rVV10_Å": 46.4, "formation_energy_eV_per_formula_unit": {"HSE06": -2.77, "r²SCAN+rVV10": -2.63, "rev-vdW-DF2": -2.54}}, "formation_energy_when_neutral_eV": {"from O₂ gas and α-S": {"HSE06": -0.49, "r²SCAN+rVV10": -0.82, "rev-vdW-DF2": -0.89}, "on the two limits": "They are lower bounds, since a guest's own compounds with the host's elements may form first, which can raise them by several eV.", "Mo-rich, with O from O₂ gas": {"HSE06": -1.88, "r²SCAN+rVV10": -2.13, "rev-vdW-DF2": -2.16}, "S-rich, with O from O₂ gas": {"HSE06": -0.49, "r²SCAN+rVV10": -0.82, "rev-vdW-DF2": -0.89}}, "charge_with_the_Fermi_level_at_mid_gap": {"HSE06": "0", "screened hybrid": "0", "r²SCAN+rVV10": "0", "rev-vdW-DF2": "0"}, "charges_stable_within_the_gap": {"HSE06": [0], "screened hybrid": [0]}, "charge_transition_levels": [], "agreement_of_the_methods": "HSE06, r²SCAN+rVV10 and rev-vdW-DF2 agree on the sign of the formation energy from the elements, and span 0.40 eV, or 45% of the largest. HSE06, screened hybrid, r²SCAN+rVV10 and rev-vdW-DF2 agree on its charge at mid-gap.", "states": [{"charge": 0, "method": "HSE06", "net_spin_μB": 0, "structure": "One O lies 0.49 Å inwards from a site of S, with 3 Mo at 2.07 Å.", "Bader_charges_e": ["O -1.09"], "one_electron_levels_in_the_gap_eV": {"HSE06": [], "r²SCAN+rVV10 with spin–orbit coupling": []}, "nearest_atoms": ["O 0.00 0.00 0.97", "Mo 1.55 0.90 -0.07", "Mo 0.00 -1.79 -0.07", "Mo -1.56 0.90 -0.08", "S 0.00 0.00 -1.70", "S 1.60 -2.77 1.47", "S -1.60 -2.77 1.47", "S 3.20 0.00 1.47", "S 1.60 2.77 1.47", "S -3.20 0.00 1.47", "S -1.61 2.77 1.47"]}], "run_times": ["r²SCAN+rVV10 single point in our DFT code (48 atoms): 20 s on 4 vCPUs (AMD EPYC).", "r²SCAN+rVV10 rough relaxations of the search, up to eight in turn, in our DFT code, 15 runs (48 atoms): 22 to 705 s each on 4 vCPUs (AMD EPYC, Intel Xeon).", "relaxations with a learned potential, and not DFT (48 atoms): 5 s on one shared H100.", "relaxations with the learned potential PET-MAD, and not DFT (48 atoms): 53 s on 16 vCPUs (Intel Xeon).", "r²SCAN+rVV10 single point in our DFT code, 3 runs (108 atoms): 29 to 41 s each on 16 vCPUs (AMD EPYC).", "r²SCAN+rVV10 relaxation in our DFT code, 8 runs (108 atoms): 39 to 414 s each on 16 vCPUs (AMD EPYC, Intel Xeon).", "HSE06 single point in our DFT code (108 atoms): 15 s on one H200.", "HSE06 relaxation in our DFT code (108 atoms): 15 s on one H200.", "HSE06 relaxation in our DFT code (108 atoms): 17 s on one H100.", "HSE06 search for a lower electronic state in our DFT code (108 atoms): 47 s on one H200.", "r²SCAN+rVV10 search for a lower electronic state in our DFT code (108 atoms): 259 s on 16 vCPUs (AMD EPYC).", "screened hybrid single point in our DFT code (108 atoms): 25 s on one H200.", "screened hybrid single point with a search for a lower electronic state in our DFT code (108 atoms): 36 s on one H200.", "rev-vdW-DF2 single point in our DFT code (108 atoms): 54 s on 16 vCPUs (Intel Xeon).", "rev-vdW-DF2 relaxation with a search for a lower electronic state in our DFT code (108 atoms): 67 s on 16 vCPUs (Intel Xeon).", "r²SCAN+rVV10 spin–orbit single point in our DFT code (108 atoms): 10 s on one H200.", "r²SCAN+rVV10 spin–orbit single point with a search for a lower electronic state in our DFT code (108 atoms): 16 s on one H200."]}